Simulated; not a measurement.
{"formula": "AgI", "space_group": "P6_3mc", "property": "spin–orbit splittings at the band edges", "method": {"name": "r²SCAN with spin–orbit coupling", "program": "dft", "known_error": "In our tests on 11 semiconductors with no atom heavier than tellurium, r²SCAN's split-off energies were typically 5% under the measured ones (in Carrier and Wei, arXiv:cond-mat/0403409), while its gaps are usually too narrow, and its spin splittings have had only one test against measurement (Sakano et al., arXiv:1205.3005)."}, "notes": ["The bands, and so the gap, were made self-consistent with spin–orbit coupling, with no atom moved.", "The remaining notes are on the crystal's structure and ground state.", "A real form can lie above another if it is made at high pressure or temperature. DFT can also misrank two forms, as r²SCAN puts rutile above anatase, and hcp Co above bcc.", "r²SCAN+rVV10 puts Cu's and Ag's filled d levels too high, so such a compound's gap is typically 1 to 2 eV too narrow, and can close.", "With spin–orbit coupling a gap in r²SCAN+rVV10 is usually too narrow, so it needn't be nearer the real one than the gap without."], "structure": {"cell": {"a": 4.605, "c": 7.539}, "sites": [["Ag", "2b", "1/3", "2/3", 0], ["I", "2b", "1/3", "2/3", 0.3742]], "relaxed_in": "r²SCAN+rVV10", "starting_structure": "a measured one from the Crystallography Open Database"}, "values": {"r²SCAN_gap_without_the_coupling_eV": 1.86, "r²SCAN_gap_with_the_coupling_eV": 1.64, "valence_top_at": "Γ", "conduction_bottom_at": "Γ", "valence_spin_splitting_meV": 0, "valence_spin_splitting_coefficient_α_eV_Å": "under 0.05", "conduction_spin_splitting_meV": 0, "conduction_spin_splitting_coefficient_α_eV_Å": "under 0.05"}, "measured": ["Measured: band gap 2.8 eV.", "Measured: band gap 2.8 eV (wurtzite, 300 K)."], "ground_state": {"method": "r²SCAN+rVV10", "program": "dft", "energy_above_hull_meV_per_atom": 22, "magnetic_order": "none"}, "notes_on_the_results": {"notes": ["Without the coupling, the valence edge at Γ has three levels within 66 meV. With it, the second pair of levels there lies 44 meV lower than the first, and the third 640 meV lower. The closest fit to one threefold level has a split-off energy of 616 meV. That doesn't count as a value, since without the coupling another level lies 692 meV lower, and the coupling here may be strong enough to mingle the two.", "Without the coupling, the conduction edge isn't a threefold level that lies clear of the other bands, so it gets no split-off energy.", "Spins at the valence edge: the band's two branches lie within 1 meV of each other. Near Γ they have no splitting that is linear in k, or one with a coefficient under 0.05 eV Å.", "Spins at the conduction edge: the band's two branches lie within 1 meV of each other. Near Γ they have no splitting that is linear in k, or one with a coefficient under 0.05 eV Å. The fit gives about 0.032, which is too small to be resolved here.", "The remaining notes are on the crystal's structure and ground state.", "The crystal lies 22 meV per atom above another structure of this formula, one from the Materials Project in space group P6_3mc too but with its atoms arranged differently."]}, "run_times": {"this_property": ["r²SCAN single point, 2 runs (4 atoms): 4 s (75 k-points) and 6 s (320 k-points) on 4 vCPUs (AMD EPYC).", "r²SCAN single point with band energies, 2 runs (4 atoms, 75 k-points): 5 s (bands at 3 k-points) and 9 s (bands at 60 k-points) on 4 vCPUs (AMD EPYC).", "r²SCAN+SOC single point with band energies (4 atoms, 75 k-points, with a search for the band edges over many further k-points): 13 s on 16 vCPUs (AMD EPYC).", "Together these used 5.1 vCPU-minutes."]}}